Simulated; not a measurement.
{"formula": "HfO2", "space_group": "Pbca", "property": "quasiparticle band gap", "method": {"name": "G₀W₀ from r²SCAN, without phonons or spin–orbit coupling, but for the values that name the coupling", "program": "dft", "known_error": "In our tests on 47 oxides of early transition metals, G₀W₀ from r²SCAN was nearly always too wide: by 0.3 eV on average against ten band gaps, and by 1.2 against 37 edges of absorption. With Ti, V or Cr that is probably partly because our basis is incomplete."}, "notes": ["For the gap with spin–orbit coupling, each band edge is moved as the coupling moves it in r²SCAN.", "Excitons absorb light below this gap: by some tens of meV in a covalent semiconductor, by up to several tenths of an eV in an oxide, and by 1 to 4 eV where molecular ions or separate groups, such as NO₂⁻ or VO₄³⁻, hold them.", "The DFT code gives the quasiparticle levels, and our own scripts extrapolate them in plane waves and k-points and interpolate them onto a denser mesh of k-points.", "Coordinates of k are in the reciprocal axes of the conventional cell.", "The remaining notes are on the crystal's structure and ground state.", "The measured crystal that matches it was made under high pressure, and may be only metastable at normal pressure.", "A real form can lie above another if it is made at high pressure or temperature. DFT can also misrank two forms, as r²SCAN puts rutile above anatase, and hcp Co above bcc."], "structure": {"cell": {"a": 5.063, "b": 10.012, "c": 5.23}, "sites": [["Hf", "8c", 0.2453, 0.1155, 0.0351], ["O", "8c", 0.0023, 0.0229, 0.7385], ["O", "8c", 0.1275, 0.7102, 0.3742]], "relaxed_in": "r²SCAN", "starting_structure": "a measured one from the Crystallography Open Database"}, "values": {"band_gap_eV": 6.42, "gap_type": "indirect", "valence_top_at": "Γ", "conduction_bottom_at": "near k = (0.36, 0, 0.19)", "least_direct_gap_eV": 6.6, "least_direct_gap_at": "near k = (0.38, 0, 0)", "numerical_error_eV": 0.09, "quasiparticle_weight_at_valence_top": 0.78, "quasiparticle_weight_at_conduction_bottom": 0.83, "gap_between_the_same_states_in_r²SCAN_eV": 4.83, "gap_between_the_same_states_with_bare_exchange_eV": 15.3, "band_gap_with_spin_orbit_eV": 6.41, "least_direct_gap_with_spin_orbit_eV": 6.58}, "measured": ["Measured on HfO2 (phase not stated): band gap 5.68 eV (approximate value).", "Measured on HfO2 (amorphous): band gap 5.7 eV (electron energy loss spectroscopy).", "Measured on HfO2 (phase not stated): smallest direct gap 5.9 eV.", "Measured on HfO2 (monoclinic, P21/c): smallest direct gap 5.61 eV (powder, 300 K, diffuse reflectance)."], "ground_state": {"method": "r²SCAN", "program": "dft", "energy_above_hull_meV_per_atom": 15, "band_gap_eV": 4.83, "band_gap_with_spin_orbit_eV": 4.82, "magnetic_order": "none"}, "notes_on_the_results": {"notes": ["On 18 k-points, with the screening and the empty bands cut off at 100 eV, G₀W₀'s gap is an unconverged 6.02 eV. Extrapolating the mesh, from 8 and 18 points, changes that by 0.00 eV. Extrapolating the basis, by runs with harder PAW files and cutoffs of up to 260 eV on a coarser mesh, and by a remainder that is fitted to higher cutoffs in small cells, changes it by +0.40 eV. An edge lies between the mesh's points, where the correction is interpolated. The numerical error is about ±0.09 eV, mostly from the basis.", "Spin–orbit coupling changes r²SCAN's gap by under 0.02 eV.", "The remaining notes are on the crystal's structure and ground state.", "The crystal lies 15 meV per atom above another structure of this formula, a measured one (COD 1528988) in space group P2_1/c."]}, "run_times": {"this_property": ["G₀W₀@r²SCAN quasiparticle energies with their ground state, 3 runs (24 atoms): from 24 s (4 k-points, 754 bands, 100 eV screening cutoff) to 40 s (8 k-points, 754 bands, 100 eV screening cutoff) on 4 vCPUs (AMD EPYC), summing to 1.7 min.", "G₀W₀@r²SCAN quasiparticle energies with their ground state, 2 runs (24 atoms): 33 s (4 k-points, 1,428 bands, 165 eV screening cutoff) and 34 s (18 k-points, 754 bands, 100 eV screening cutoff) on 16 vCPUs (AMD EPYC).", "G₀W₀@r²SCAN quasiparticle energies with their ground state (24 atoms, 4 k-points, 2,676 bands, 260 eV screening cutoff): 1.9 min on 60 vCPUs (Intel Xeon).", "r²SCAN single point with band energies, 2 runs (24 atoms, 48 k-points): 15 s (bands at 3 k-points) and 17 s (bands at 8 k-points) on 4 vCPUs.", "r²SCAN+SOC single point with band energies (24 atoms, 48 k-points, with a search for the band edges over many further k-points): 23 s on 16 vCPUs (AMD EPYC).", "Together these used 2.4 vCPU-hours."]}}